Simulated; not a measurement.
{"formula": "Cs3PbHg2Cl9", "space_group": "P-3m1", "property": "orbital make-up of the electronic states", "method": {"name": "r²SCAN+rVV10, with Löwdin's projections of the states", "program": "our DFT code", "known_error": "In our tests on 61 crystals, our DFT code and VASP agreed within 0.05 eV on a centre and 1 point on a share nine times in ten, but another choice of orbitals often changes a share by 10 to 60% of itself, and typically moves a centre by 0.1 eV, or by 0.3 for an early metal's d and 0.7 for a metal's p."}, "notes": ["Our DFT code projects the states on free atoms' orbitals, made orthogonal by Löwdin's method, and our own script averages over energy, so counts and shares are approximate.", "A shell's centre is the mean energy of the middle 80% of its filled states, over all its element's atoms, and its marks are the means around their 10% and 90% points. Its count includes its share of the bonds, so a formally empty shell has one too.", "Energies are from the valence-band top, and states are counted down to −17 eV. A shell may have gaps between its marks, so its centre is a mean and needn't be a level. Weight in a distant band can pull a mark far out, and the centre too.", "The shares of the highest filled and the lowest empty state are means over any states that are degenerate with them. Those within 0.3 eV can differ, since a flatter band nearby can outweigh that state.", "The empty d shell of Cs isn't projected on, so the other atoms' shares take in part of that weight.", "These states are calculated without spin–orbit coupling, which would split Cs 5p, Hg 5d and Pb 6p."], "caution": "Some of these results are doubtful; see the notes after them.", "structure": {"cell": {"a": 7.611, "c": 9.339}, "sites": [["Cs", "1a", 0, 0, 0], ["Cs", "2d", "1/3", "2/3", 0.3282], ["Pb", "1b", 0, 0, 0.5], ["Hg", "2d", "1/3", "2/3", 0.8422], ["Cl", "3e", 0.5, 0, 0], ["Cl", "6i", 0.1718, 0.8282, 0.6749]], "relaxed_in": "r²SCAN+rVV10", "starting_structure": "a calculated one from the Alexandria database"}, "values": {"filled_shells": {"Cs 5p": {"electrons_per_atom": 6.0, "centre_eV": -7.4, "lower_mark_eV": -7.5, "upper_mark_eV": -7.3}, "Pb 6s": {"electrons_per_atom": 1.9, "centre_eV": -6.51, "lower_mark_eV": -9.2, "upper_mark_eV": -0.8}, "Pb 6p": {"electrons_per_atom": 1.3, "centre_eV": null, "lower_mark_eV": null, "upper_mark_eV": -2.1}, "Hg 5d": {"electrons_per_atom": 10.0, "centre_eV": -6.2, "lower_mark_eV": -6.8, "upper_mark_eV": -4.4}, "Cl 3p": {"electrons_per_atom": 5.6, "centre_eV": -2.44, "lower_mark_eV": -4.8, "upper_mark_eV": -1.6}}, "shares_within_0.3_eV_of_the_valence_band_top_percent": {"Cl 3p": 71, "Pb 6s": 17, "Hg 5d": 9, "the rest": 2}, "shares_within_0.3_eV_of_the_conduction_band_bottom_percent": {"Cl 3p": 19, "Pb 6p": 11, "Pb 6s": 1, "the rest": 69}, "shares_of_the_highest_filled_state_percent": {"Cl 3p": 72, "Pb 6s": 17, "Hg 5d": 11, "the rest": 1}, "shares_of_the_lowest_empty_state_percent": {"Cl 3p": 16, "Pb 6p": 12, "the rest": 73}}, "ground_state": {"method": "r²SCAN+rVV10", "program": "our DFT code", "energy_above_hull_meV_per_atom": 7, "magnetic_order": "none"}, "notes_on_the_results": {"notes": ["Part of Pb 6p lies far down, among the s bands, which pull its lower mark down to −14.9 eV, and can pull its centre too, which comes out at −5.86 eV, so neither is given as a value.", "The highest energy at which Cs 5p holds most of the states is −7.30 eV, and the next band begins 0.40 eV above that.", "The rest of the states lies in shells that aren't named, such as most elements' outer s, or in no orbital, as between the atoms. At the conduction-band bottom it is so large that the named shells are a poor description. Most metals' empty p shells aren't projected on, so their neighbours' counts and shares take in part of that weight.", "The remaining notes are on the crystal's structure and ground state.", "Spin–orbit coupling narrows the gap in r²SCAN+rVV10 little, if at all. In our tests on such compounds of Pb, Bi or Po, that gap was typically 20 to 30% narrower than HSE06's, which may itself be too wide."]}, "run_times": {"this_property": ["Our DFT code, r²SCAN+rVV10 single point with density of states (15 atoms, 75 k-points, 486-point k-mesh for the density of states): 23 s on 16 vCPUs (Intel Xeon)."]}}